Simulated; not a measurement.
{"material": "amorphous AlBO₃ on InGaAs₂", "family": "amorphous insulators on silicon, germanium and other cubic channels", "design": {"channel": "InGaAs2", "host": "Al", "guest": "B", "share": 0.5, "nitrogen": 0}, "what": "one periodic stack of amorphous AlBO₃ and InGaAs₂(001), with two interfaces", "formula": "Al35Ga24In24As40B35O117", "method": "A stack is periodic, with two abrupt interfaces on InGaAs₂(001), and has no native oxide, interlayer, hydrogen or fixed charge. Both of the channel's faces end in Ga and In. The insulator has just enough extra anions to take the electrons of the faces' cut bonds. The channel is an unstrained, ordered cell of eight atoms, and not a random alloy. The insulator was melted and quenched between the faces by the learned potential PET-MAD, with every mass set to 25 u, under restraints that keep the channel whole, its back bonds free of anions, the anions apart and the film unpolarised. Then r²SCAN relaxed it for up to about eight steps at one k-point, with the channel's inner planes held, and lined up the two sides by the potentials at their atoms. The insulator's edges are medians over 6 cells of the glass alone, which PET-MAD quenched and r²SCAN relaxed. They are from PBE0 with 1/ε∞ of exact exchange, in one snapshot of PET-MAD's zero-point and 300 K vibrations. The channel's edges are HSE06's at r²SCAN's lattice, with the valence edge raised as spin–orbit coupling raises r²SCAN's. The code is our DFT code, but for the channel's lattice and spin–orbit shift and the glass's ε∞, which are VASP's.", "check_against_measurements": {"summary": "This method failed its check, against internal photoemission from one group on 12 channels and photoemission from seven groups on silicon. Between channels, a change in the insulator's conduction edge over the channel's valence edge was 0.68 eV off (root mean square), where 0.5 was allowed and predicting no change gives 0.70. A change of insulator was 0.69 eV off for electrons, against 0.64, and 0.87 for holes, against 0.92. Without silica, both were about twice as far off as predicting no change. Against internal photoemission, the conduction edges of insulators other than silica lay 0.5 eV too low on silicon, on average, and 0.5 eV too high on germanium. Barriers for holes were 0.7 eV too high on average, and Al₂O₃'s and HfO₂'s on silicon 0.9 to 2.3 eV too high. Nine of the alloy channels weren't compared, SiGe among them. The channel's gap, which the barrier for electrons subtracts, is unchecked, as are the density, the permittivity and the bonds.", "properties": {}}, "caveats": ["The potential feels no long-range field, and it sets where the ions near the interface end up, and so the interface's dipole. Melting eight pairs again in r²SCAN moved their mean barriers by up to 0.7 eV, and the standard errors leave that out.", "A stack has a gap if r²SCAN gives it over 0.3 eV at its one k-point. The others are averaged in, and the mean is unsound if they are the majority.", "By our own rule, a cell is partly crystallised if its cations' strongest Bragg peak is over half a perfect crystal's. Glassy ones have 0.15 to 0.4 of it, and some lie between.", "The hybrid's gaps of these glasses can miss those of real films by about 2 eV either way. Silica's is 9.9 eV against a measured 8.9 (Afanas'ev and Stesmans, 2000)."], "against_photoemission": "This very pair wasn't compared. In the check's Al₂O₃ on InGaAs₂, the insulator's conduction edge over the channel's valence edge is 0.27 eV below one group's measured value, and the barrier for holes is 1.33 eV above what follows from that group's gap of the insulator. This design may miss by another amount.", "this_stack": {"electron_barrier_ev": 4.216, "hole_barrier_ev": 3.746, "r2scan_gap_at_one_k_point_ev": 1.589}, "mean_of_all_stacks": {"electron_barrier_ev": 4.162, "hole_barrier_ev": 3.797, "percent_with_a_gap": 100.0}, "partly_crystallised": false, "strongest_bragg_peak_of_the_cations": 0.115, "mean_atom_of_the_channel_faces": {"bonds_to_insulator_anions": 2.188, "bonds_to_insulator_cations": 0.125, "bonds_along_the_face": 0.0, "share_with_under_four_bonds": 0.125}, "largest_force_left_ev_angstrom": 0.04, "quench_ps": 14.1, "structure_from_learned_potential": {"lattice_angstrom": [[11.782, 0.0, 0.0], [0.0, 11.782, 0.0], [0.0, 0.0, 33.497]], "sites_fractional": [["Ga", 0.9936, 0.0144, 0.4366], ["In", 0.2238, 0.2122, 0.4325], ["Ga", 0.0273, 0.5242, 0.4456], ["In", 0.2687, 0.7723, 0.4329], ["Ga", 0.5002, 0.9952, 0.4246], ["In", 0.7092, 0.2195, 0.4461], ["Ga", 0.4909, 0.5066, 0.4404], ["In", 0.7945, 0.7783, 0.4443], ["As", 0.115, 0.3793, 0.3985], ["As", 0.3779, 0.1207, 0.3876], ["As", 0.1107, 0.8829, 0.3947], ["As", 0.3896, 0.6309, 0.3928], ["As", 0.6073, 0.3709, 0.4003], ["As", 0.8702, 0.1351, 0.397], ["As", 0.633, 0.8661, 0.3932], ["As", 0.8957, 0.6294, 0.399], ["Ga", 0.9971, 0.2557, 0.3533], ["In", 0.243, 0.9936, 0.3476], ["Ga", 0.0001, 0.7506, 0.3516], ["In", 0.25, 0.5005, 0.3524], ["Ga", 0.5012, 0.2536, 0.3509], ["In", 0.7524, 0.0022, 0.3503], ["Ga", 0.5069, 0.7522, 0.3504], ["In", 0.7501, 0.5003, 0.3558], ["As", 0.1151, 0.125, 0.3078], ["As", 0.385, 0.375, 0.3078], ["As", 0.1151, 0.625, 0.3078], ["As", 0.385, 0.875, 0.3078], ["As", 0.6151, 0.125, 0.3078], ["As", 0.885, 0.375, 0.3078], ["As", 0.6151, 0.625, 0.3078], ["As", 0.885, 0.875, 0.3078], ["Ga", 0.0, 0.0, 0.2638], ["In", 0.25, 0.25, 0.2638], ["Ga", 0.0, 0.5, 0.2638], ["In", 0.25, 0.75, 0.2638], ["Ga", 0.5, 0.0, 0.2638], ["In", 0.75, 0.25, 0.2638], ["Ga", 0.5, 0.5, 0.2638], ["In", 0.75, 0.75, 0.2638], ["As", 0.1151, 0.375, 0.2198], ["As", 0.385, 0.125, 0.2198], ["As", 0.1151, 0.875, 0.2198], ["As", 0.385, 0.625, 0.2198], ["As", 0.6151, 0.375, 0.2198], ["As", 0.885, 0.125, 0.2198], ["As", 0.6151, 0.875, 0.2198], ["As", 0.885, 0.625, 0.2198], ["Ga", 0.0, 0.25, 0.1759], ["In", 0.25, 0.0, 0.1759], ["Ga", 0.0, 0.75, 0.1759], ["In", 0.25, 0.5, 0.1759], ["Ga", 0.5, 0.25, 0.1759], ["In", 0.75, 0.0, 0.1759], ["Ga", 0.5, 0.75, 0.1759], ["In", 0.75, 0.5, 0.1759], ["As", 0.1151, 0.125, 0.1319], ["As", 0.385, 0.375, 0.1319], ["As", 0.1151, 0.625, 0.1319], ["As", 0.385, 0.875, 0.1319], ["As", 0.6151, 0.125, 0.1319], ["As", 0.885, 0.375, 0.1319], ["As", 0.6151, 0.625, 0.1319], ["As", 0.885, 0.875, 0.1319], ["Ga", 0.994, 0.0059, 0.0886], ["In", 0.2523, 0.2453, 0.0877], ["Ga", 0.999, 0.5015, 0.0888], ["In", 0.258, 0.7409, 0.0881], ["Ga", 0.5025, 0.9991, 0.0889], ["In", 0.7467, 0.2515, 0.0851], ["Ga", 0.4973, 0.5033, 0.0888], ["In", 0.7526, 0.7532, 0.0871], ["As", 0.1207, 0.3786, 0.0451], ["As", 0.3891, 0.1215, 0.0438], ["As", 0.1237, 0.877, 0.0474], ["As", 0.3813, 0.6106, 0.0399], ["As", 0.6152, 0.3966, 0.0441], ["As", 0.8711, 0.1077, 0.0411], ["As", 0.6246, 0.8889, 0.0455], ["As", 0.8815, 0.6201, 0.0426], ["Ga", 0.9607, 0.2771, 0.0175], ["In", 0.2801, 0.9673, 0.0021], ["Ga", 0.0402, 0.7175, 0.0142], ["In", 0.2597, 0.4646, 0.9911], ["Ga", 0.4947, 0.269, 0.0048], ["In", 0.7046, 0.0191, 0.9843], ["Ga", 0.5169, 0.7448, 0.0091], ["In", 0.7351, 0.5213, 0.9905], ["O", 0.8529, 0.2844, 0.636], ["O", 0.1334, 0.6382, 0.4595], ["O", 0.9694, 0.8143, 0.5658], ["B", 0.8278, 0.1991, 0.5187], ["O", 0.6315, 0.7689, 0.7328], ["O", 0.3505, 0.9597, 0.7903], ["O", 0.3508, 0.2541, 0.4774], ["B", 0.4987, 0.6035, 0.9027], ["Al", 0.7355, 0.1936, 0.6497], ["O", 0.7071, 0.5843, 0.695], ["B", 0.4706, 0.8495, 0.4866], ["O", 0.4969, 0.1706, 0.5368], ["O", 0.2278, 0.4089, 0.9325], ["Al", 0.8546, 0.8769, 0.915], ["Al", 0.5258, 0.24, 0.5858], ["O", 0.6702, 0.6448, 0.803], ["O", 0.2047, 0.8536, 0.5709], ["O", 0.4799, 0.9989, 0.8434], ["O", 0.1665, 0.8472, 0.9212], ["O", 0.1057, 0.6611, 0.5303], ["O", 0.6331, 0.6736, 0.9784], ["O", 0.371, 0.3629, 0.8805], ["O", 0.9213, 0.5888, 0.849], ["Al", 0.0583, 0.6575, 0.855], ["O", 0.6614, 0.1896, 0.6927], ["O", 0.2864, 0.9449, 0.8558], ["O", 0.788, 0.0499, 0.635], ["O", 0.0233, 0.7202, 0.7648], ["B", 0.7933, 0.9355, 0.6466], ["Al", 0.8534, 0.3722, 0.9388], ["B", 0.8989, 0.8804, 0.5878], ["O", 0.2791, 0.2198, 0.5588], ["O", 0.2165, 0.5144, 0.6616], ["B", 0.7171, 0.7526, 0.8131], ["O", 0.6882, 0.7521, 0.4906], ["B", 0.3696, 0.388, 0.8405], ["Al", 0.1283, 0.7019, 0.9275], ["O", 0.7656, 0.9081, 0.7554], ["O", 0.5579, 0.2876, 0.7426], ["B", 0.6229, 0.6837, 0.5987], ["Al", 0.8702, 0.6243, 0.8981], ["B", 0.6995, 0.2267, 0.9558], ["B", 0.3288, 0.8193, 0.6836], ["B", 0.899, 0.4063, 0.5126], ["O", 0.9791, 0.903, 0.9456], ["Al", 0.2921, 0.9256, 0.6079], ["Al", 0.6567, 0.7546, 0.9314], ["O", 0.5425, 0.3869, 0.5819], ["O", 0.7778, 0.4382, 0.8204], ["O", 0.3279, 0.3709, 0.7418], ["Al", 0.9674, 0.624, 0.7245], ["O", 0.1356, 0.601, 0.8102], ["B", 0.12, 0.7261, 0.7887], ["Al", 0.3578, 0.1583, 0.5189], ["O", 0.9783, 0.3011, 0.9253], ["O", 0.2004, 0.8026, 0.4911], ["B", 0.977, 0.2843, 0.8857], ["B", 0.1599, 0.5272, 0.697], ["Al", 0.4683, 0.3923, 0.7595], ["O", 0.6454, 0.0107, 0.5579], ["O", 0.9188, 0.4951, 0.6909], ["O", 0.6031, 0.6211, 0.9018], ["O", 0.8718, 0.7383, 0.7126], ["O", 0.8692, 0.5527, 0.7591], ["O", 0.6537, 0.1883, 0.6054], ["O", 0.2122, 0.4487, 0.5773], ["O", 0.3279, 0.7054, 0.6897], ["B", 0.3266, 0.7007, 0.7761], ["B", 0.2405, 0.551, 0.8119], ["O", 0.7247, 0.8858, 0.6724], ["O", 0.1105, 0.0327, 0.8758], ["O", 0.2498, 0.0674, 0.6053], ["B", 0.218, 0.3611, 0.7388], ["O", 0.8596, 0.3018, 0.4969], ["O", 0.4322, 0.7477, 0.7686], ["O", 0.3751, 0.9808, 0.9287], ["O", 0.8389, 0.1998, 0.5622], ["O", 0.601, 0.5811, 0.4677], ["O", 0.0981, 0.7908, 0.828], ["O", 0.3784, 0.331, 0.9754], ["O", 0.4107, 0.8883, 0.4536], ["O", 0.7139, 0.1706, 0.5062], ["O", 0.7429, 0.8785, 0.9506], ["Al", 0.549, 0.8972, 0.5662], ["B", 0.4561, 0.0689, 0.9357], ["O", 0.6199, 0.1964, 0.985], ["O", 0.4425, 0.1764, 0.928], ["O", 0.1038, 0.6323, 0.6983], ["Al", 0.1833, 0.3357, 0.5488], ["O", 0.407, 0.197, 0.6128], ["O", 0.3721, 0.4571, 0.4701], ["O", 0.997, 0.7054, 0.9033], ["O", 0.1765, 0.6113, 0.8888], ["B", 0.3125, 0.3686, 0.4832], ["O", 0.2506, 0.842, 0.6511], ["O", 0.5365, 0.0043, 0.9553], ["Al", 0.428, 0.8984, 0.7529], ["Al", 0.819, 0.5778, 0.8076], ["O", 0.0632, 0.23, 0.8657], ["O", 0.9814, 0.9431, 0.7506], ["O", 0.5837, 0.5847, 0.5823], ["O", 0.2327, 0.1653, 0.9019], ["O", 0.094, 0.1258, 0.4621], ["B", 0.0899, 0.9207, 0.9423], ["O", 0.8357, 0.5224, 0.9336], ["Al", 0.9287, 0.3127, 0.5857], ["O", 0.394, 0.5803, 0.9042], ["O", 0.1252, 0.0198, 0.7929], ["O", 0.8728, 0.3764, 0.9919], ["O", 0.7737, 0.1428, 0.9468], ["B", 0.5949, 0.6864, 0.484], ["Al", 0.9479, 0.3628, 0.6676], ["B", 0.66, 0.8787, 0.7496], ["O", 0.4399, 0.3723, 0.8119], ["O", 0.6499, 0.8319, 0.8274], ["O", 0.9946, 0.1473, 0.7619], ["O", 0.7837, 0.7425, 0.9008], ["O", 0.9056, 0.1066, 0.5043], ["Al", 0.8943, 0.8241, 0.7585], ["O", 0.3826, 0.9004, 0.7042], ["B", 0.0369, 0.0242, 0.7685], ["O", 0.1308, 0.6526, 0.9763], ["O", 0.2272, 0.7567, 0.7717], ["O", 0.486, 0.7344, 0.4903], ["B", 0.6499, 0.2762, 0.7194], ["O", 0.741, 0.3509, 0.7202], ["Al", 0.1472, 0.9364, 0.8335], ["O", 0.874, 0.8678, 0.6267], ["O", 0.149, 0.4547, 0.7274], ["B", 0.8445, 0.3508, 0.828], ["Al", 0.1003, 0.743, 0.573], ["Al", 0.2049, 0.6858, 0.6595], ["Al", 0.7936, 0.4815, 0.7214], ["Al", 0.7527, 0.0852, 0.5828], ["O", 0.883, 0.33, 0.8668], ["O", 0.8532, 0.9682, 0.5652], ["O", 0.0558, 0.2526, 0.5503], ["O", 0.5222, 0.8172, 0.9245], ["Al", 0.2049, 0.9263, 0.5241], ["O", 0.9393, 0.4848, 0.4864], ["O", 0.1251, 0.6552, 0.6147], ["Al", 0.136, 0.4966, 0.6157], ["Al", 0.3318, 0.2811, 0.9244], ["O", 0.4299, 0.9087, 0.594], ["Al", 0.6081, 0.9719, 0.8199], ["O", 0.7155, 0.06, 0.8346], ["O", 0.1545, 0.266, 0.7498], ["B", 0.3777, 0.9696, 0.8294], ["O", 0.5698, 0.943, 0.7649], ["O", 0.9091, 0.0861, 0.8207], ["O", 0.5793, 0.0856, 0.4591], ["B", 0.8235, 0.0354, 0.8447], ["B", 0.4686, 0.8944, 0.9475], ["O", 0.515, 0.9246, 0.5132], ["O", 0.885, 0.2811, 0.7974], ["B", 0.9228, 0.174, 0.7958], ["O", 0.7083, 0.3345, 0.9408], ["B", 0.0504, 0.2356, 0.7363], ["B", 0.6604, 0.569, 0.6579], ["B", 0.3116, 0.1595, 0.596], ["O", 0.297, 0.03, 0.5093], ["B", 0.1326, 0.149, 0.8809], ["Al", 0.9284, 0.9578, 0.5195], ["O", 0.9118, 0.9032, 0.4701], ["Al", 0.5612, 0.6562, 0.7639], ["O", 0.2622, 0.4608, 0.8377], ["O", 0.9987, 0.2681, 0.7034], ["O", 0.1568, 0.0111, 0.9556], ["O", 0.8597, 0.9648, 0.8738], ["B", 0.5809, 0.4781, 0.6002], ["Al", 0.5933, 0.0745, 0.5127], ["Al", 0.0499, 0.1438, 0.5136], ["O", 0.3307, 0.5937, 0.7925], ["O", 0.0253, 0.3957, 0.6229], ["O", 0.6616, 0.6758, 0.6395], ["O", 0.6247, 0.4739, 0.6399], ["O", 0.5276, 0.5246, 0.7499], ["Al", 0.2414, 0.9971, 0.9059], ["O", 0.6295, 0.7816, 0.5801], ["O", 0.0725, 0.9968, 0.5263], ["B", 0.1429, 0.6959, 0.4953], ["O", 0.4113, 0.8485, 0.9825], ["Al", 0.7333, 0.746, 0.691], ["Al", 0.2728, 0.4939, 0.8927], ["O", 0.8318, 0.7499, 0.804], ["O", 0.8979, 0.4237, 0.5525], ["O", 0.2056, 0.3729, 0.4985]]}, "structure_after_r2scan": {"lattice_angstrom": [[11.782, 0.0, 0.0], [0.0, 11.782, 0.0], [0.0, 0.0, 33.497]], "sites_fractional": [["Ga", 0.9952, 0.0098, 0.4372], ["In", 0.2261, 0.2083, 0.434], ["Ga", 0.0264, 0.5173, 0.4462], ["In", 0.2686, 0.766, 0.4332], ["Ga", 0.5006, 0.9908, 0.4253], ["In", 0.7102, 0.2124, 0.4474], ["Ga", 0.4928, 0.4998, 0.4408], ["In", 0.7938, 0.7739, 0.444], ["As", 0.1156, 0.374, 0.3994], ["As", 0.3797, 0.1192, 0.3888], ["As", 0.1121, 0.8789, 0.3953], ["As", 0.3911, 0.6262, 0.3934], ["As", 0.6094, 0.3648, 0.4008], ["As", 0.8724, 0.1334, 0.3981], ["As", 0.6332, 0.8629, 0.3932], ["As", 0.8971, 0.6259, 0.3991], ["Ga", 0.9975, 0.2538, 0.3534], ["In", 0.2434, 0.9936, 0.3483], ["Ga", 0.9994, 0.7492, 0.3517], ["In", 0.2489, 0.4984, 0.353], ["Ga", 0.5009, 0.2522, 0.3511], ["In", 0.7527, 0.0021, 0.3509], ["Ga", 0.5053, 0.7505, 0.3505], ["In", 0.7494, 0.4986, 0.3565], ["As", 0.1151, 0.125, 0.3078], ["As", 0.385, 0.375, 0.3078], ["As", 0.1151, 0.625, 0.3078], ["As", 0.385, 0.875, 0.3078], ["As", 0.6151, 0.125, 0.3078], ["As", 0.885, 0.375, 0.3078], ["As", 0.6151, 0.625, 0.3078], ["As", 0.885, 0.875, 0.3078], ["Ga", 0.0, 0.0, 0.2638], ["In", 0.25, 0.25, 0.2638], ["Ga", 0.0, 0.5, 0.2638], ["In", 0.25, 0.75, 0.2638], ["Ga", 0.5, 0.0, 0.2638], ["In", 0.75, 0.25, 0.2638], ["Ga", 0.5, 0.5, 0.2638], ["In", 0.75, 0.75, 0.2638], ["As", 0.1151, 0.375, 0.2198], ["As", 0.385, 0.125, 0.2198], ["As", 0.1151, 0.875, 0.2198], ["As", 0.385, 0.625, 0.2198], ["As", 0.6151, 0.375, 0.2198], ["As", 0.885, 0.125, 0.2198], ["As", 0.6151, 0.875, 0.2198], ["As", 0.885, 0.625, 0.2198], ["Ga", 0.0, 0.25, 0.1759], ["In", 0.25, 0.0, 0.1759], ["Ga", 0.0, 0.75, 0.1759], ["In", 0.25, 0.5, 0.1759], ["Ga", 0.5, 0.25, 0.1759], ["In", 0.75, 0.0, 0.1759], ["Ga", 0.5, 0.75, 0.1759], ["In", 0.75, 0.5, 0.1759], ["As", 0.1151, 0.125, 0.1319], ["As", 0.385, 0.375, 0.1319], ["As", 0.1151, 0.625, 0.1319], ["As", 0.385, 0.875, 0.1319], ["As", 0.6151, 0.125, 0.1319], ["As", 0.885, 0.375, 0.1319], ["As", 0.6151, 0.625, 0.1319], ["As", 0.885, 0.875, 0.1319], ["Ga", 0.9933, 0.0058, 0.0884], ["In", 0.2505, 0.2471, 0.0878], ["Ga", 0.9984, 0.5016, 0.0883], ["In", 0.2567, 0.7422, 0.0879], ["Ga", 0.5013, 0.9995, 0.0887], ["In", 0.7468, 0.2512, 0.0852], ["Ga", 0.4961, 0.5041, 0.0886], ["In", 0.7526, 0.7531, 0.0872], ["As", 0.1181, 0.3784, 0.0446], ["As", 0.3856, 0.1214, 0.0439], ["As", 0.1206, 0.8768, 0.047], ["As", 0.3783, 0.6102, 0.0399], ["As", 0.614, 0.3953, 0.0444], ["As", 0.8689, 0.1063, 0.0406], ["As", 0.6243, 0.8889, 0.0456], ["As", 0.8786, 0.6182, 0.0422], ["Ga", 0.9588, 0.2752, 0.0167], ["In", 0.2765, 0.9681, 0.0018], ["Ga", 0.0373, 0.7171, 0.0138], ["In", 0.255, 0.4668, 0.991], ["Ga", 0.4887, 0.2701, 0.0055], ["In", 0.6998, 0.0226, 0.9844], ["Ga", 0.5149, 0.7439, 0.0101], ["In", 0.7306, 0.5185, 0.9902], ["O", 0.8525, 0.2733, 0.6366], ["O", 0.1345, 0.6299, 0.4598], ["O", 0.9736, 0.7999, 0.568], ["B", 0.8307, 0.1893, 0.5196], ["O", 0.6216, 0.7597, 0.7315], ["O", 0.3421, 0.9487, 0.7926], ["O", 0.3552, 0.2445, 0.4793], ["B", 0.4948, 0.6027, 0.9009], ["Al", 0.7369, 0.1808, 0.6507], ["O", 0.7042, 0.572, 0.6967], ["B", 0.4721, 0.8409, 0.4865], ["O", 0.4996, 0.1575, 0.5386], ["O", 0.224, 0.4108, 0.9322], ["Al", 0.8478, 0.8759, 0.9163], ["Al", 0.5274, 0.2261, 0.5875], ["O", 0.6626, 0.6377, 0.8016], ["O", 0.2072, 0.8405, 0.5717], ["O", 0.4741, 0.9889, 0.8451], ["O", 0.1593, 0.848, 0.9225], ["O", 0.1103, 0.6482, 0.5311], ["O", 0.6291, 0.6729, 0.9784], ["O", 0.3635, 0.3598, 0.8796], ["O", 0.916, 0.5872, 0.8494], ["Al", 0.053, 0.6558, 0.8553], ["O", 0.6638, 0.1782, 0.6939], ["O", 0.2792, 0.942, 0.8579], ["O", 0.7912, 0.0384, 0.6357], ["O", 0.0165, 0.718, 0.7648], ["B", 0.7935, 0.9236, 0.6467], ["Al", 0.8503, 0.3709, 0.9393], ["B", 0.9023, 0.8674, 0.5886], ["O", 0.283, 0.2061, 0.5607], ["O", 0.2128, 0.5019, 0.6641], ["B", 0.709, 0.7447, 0.8128], ["O", 0.6882, 0.7474, 0.4904], ["B", 0.3609, 0.3821, 0.8395], ["Al", 0.1249, 0.7013, 0.9276], ["O", 0.7557, 0.8973, 0.755], ["O", 0.5568, 0.2771, 0.7432], ["B", 0.6204, 0.6702, 0.6], ["Al", 0.8663, 0.6235, 0.8987], ["B", 0.6941, 0.2311, 0.9569], ["B", 0.3236, 0.8073, 0.6856], ["B", 0.8998, 0.3969, 0.5132], ["O", 0.971, 0.8983, 0.9477], ["Al", 0.2947, 0.9105, 0.6086], ["Al", 0.6505, 0.7548, 0.9318], ["O", 0.5408, 0.3731, 0.5838], ["O", 0.7713, 0.4356, 0.8216], ["O", 0.3272, 0.3526, 0.7389], ["Al", 0.9629, 0.6179, 0.7253], ["O", 0.1271, 0.5978, 0.8103], ["B", 0.1133, 0.7237, 0.7888], ["Al", 0.3609, 0.1466, 0.5202], ["O", 0.9751, 0.2978, 0.9264], ["O", 0.2037, 0.7916, 0.4922], ["B", 0.9727, 0.2836, 0.8867], ["B", 0.1564, 0.5153, 0.6996], ["Al", 0.4634, 0.3807, 0.7585], ["O", 0.6487, 0.9974, 0.5589], ["O", 0.9163, 0.485, 0.6915], ["O", 0.5988, 0.6225, 0.9013], ["O", 0.865, 0.7297, 0.713], ["O", 0.8679, 0.5442, 0.76], ["O", 0.6561, 0.1755, 0.6064], ["O", 0.2183, 0.4331, 0.5808], ["O", 0.3212, 0.6938, 0.6933], ["B", 0.3175, 0.6897, 0.7739], ["B", 0.2295, 0.5432, 0.8098], ["O", 0.7212, 0.8746, 0.6715], ["O", 0.104, 0.0334, 0.8758], ["O", 0.2525, 0.0525, 0.6071], ["B", 0.2169, 0.3467, 0.7388], ["O", 0.8592, 0.2929, 0.4976], ["O", 0.4247, 0.7367, 0.7691], ["O", 0.3642, 0.9831, 0.9317], ["O", 0.8418, 0.189, 0.5632], ["O", 0.6047, 0.575, 0.4671], ["O", 0.0926, 0.7886, 0.828], ["O", 0.3731, 0.3321, 0.9755], ["O", 0.4122, 0.8814, 0.4538], ["O", 0.7172, 0.1584, 0.5073], ["O", 0.7334, 0.8816, 0.9503], ["Al", 0.5515, 0.884, 0.5667], ["B", 0.4487, 0.0694, 0.9364], ["O", 0.6135, 0.197, 0.9851], ["O", 0.4364, 0.1767, 0.928], ["O", 0.1002, 0.6206, 0.7003], ["Al", 0.188, 0.323, 0.551], ["O", 0.4102, 0.1811, 0.6149], ["O", 0.3763, 0.4479, 0.4714], ["O", 0.9935, 0.703, 0.9037], ["O", 0.1731, 0.6116, 0.8884], ["B", 0.3178, 0.3594, 0.4851], ["O", 0.2507, 0.8262, 0.6514], ["O", 0.5311, 0.0048, 0.9549], ["Al", 0.4184, 0.889, 0.7547], ["Al", 0.8149, 0.5732, 0.808], ["O", 0.0577, 0.2309, 0.8656], ["O", 0.9687, 0.9402, 0.7513], ["O", 0.5802, 0.5711, 0.5841], ["O", 0.2248, 0.1655, 0.9031], ["O", 0.0972, 0.1196, 0.4632], ["B", 0.0812, 0.9201, 0.9439], ["O", 0.8342, 0.5212, 0.934], ["Al", 0.9307, 0.3017, 0.5865], ["O", 0.3904, 0.5787, 0.9011], ["O", 0.1171, 0.0136, 0.7928], ["O", 0.8709, 0.3768, 0.9925], ["O", 0.7705, 0.1492, 0.9478], ["B", 0.5963, 0.6799, 0.4835], ["Al", 0.9454, 0.353, 0.6681], ["B", 0.6501, 0.8681, 0.7494], ["O", 0.4292, 0.3634, 0.8105], ["O", 0.6437, 0.8224, 0.8291], ["O", 0.9869, 0.1433, 0.7631], ["O", 0.7797, 0.7409, 0.9027], ["O", 0.91, 0.0983, 0.5052], ["Al", 0.8865, 0.8176, 0.7586], ["O", 0.3746, 0.8905, 0.7058], ["B", 0.0272, 0.019, 0.7692], ["O", 0.1293, 0.6516, 0.9764], ["O", 0.2209, 0.7514, 0.7716], ["O", 0.4865, 0.7256, 0.4898], ["B", 0.6502, 0.2651, 0.7207], ["O", 0.7414, 0.3398, 0.7224], ["Al", 0.1417, 0.9343, 0.8341], ["O", 0.8745, 0.8554, 0.6275], ["O", 0.1486, 0.4438, 0.7303], ["B", 0.8395, 0.3494, 0.8297], ["Al", 0.104, 0.7291, 0.574], ["Al", 0.2028, 0.672, 0.6611], ["Al", 0.7934, 0.4704, 0.7227], ["Al", 0.756, 0.0734, 0.5834], ["O", 0.8777, 0.3308, 0.8687], ["O", 0.8575, 0.9556, 0.5657], ["O", 0.0596, 0.2412, 0.5516], ["O", 0.5152, 0.8172, 0.9251], ["Al", 0.207, 0.9144, 0.5251], ["O", 0.9371, 0.4766, 0.4867], ["O", 0.1267, 0.6407, 0.6159], ["Al", 0.1373, 0.4832, 0.6174], ["Al", 0.3259, 0.2816, 0.9247], ["O", 0.4322, 0.8938, 0.5945], ["Al", 0.6014, 0.9618, 0.821], ["O", 0.7083, 0.0508, 0.8349], ["O", 0.1524, 0.2528, 0.7501], ["B", 0.3713, 0.9613, 0.8314], ["O", 0.5611, 0.931, 0.7662], ["O", 0.901, 0.084, 0.8218], ["O", 0.5807, 0.0782, 0.4605], ["B", 0.8166, 0.0305, 0.8455], ["B", 0.4653, 0.8948, 0.949], ["O", 0.5173, 0.9139, 0.5138], ["O", 0.8823, 0.2799, 0.7995], ["B", 0.9166, 0.1717, 0.7971], ["O", 0.7027, 0.3401, 0.9429], ["B", 0.0468, 0.2266, 0.737], ["B", 0.6577, 0.5559, 0.6597], ["B", 0.3151, 0.1443, 0.5978], ["O", 0.2985, 0.0191, 0.5108], ["B", 0.1263, 0.1494, 0.8812], ["Al", 0.9299, 0.9497, 0.5194], ["O", 0.9122, 0.8974, 0.4701], ["Al", 0.5536, 0.6457, 0.7628], ["O", 0.2536, 0.4566, 0.8368], ["O", 0.9967, 0.2596, 0.7039], ["O", 0.1456, 0.0122, 0.9566], ["O", 0.8551, 0.9617, 0.8748], ["B", 0.5789, 0.4646, 0.602], ["Al", 0.5963, 0.0629, 0.5138], ["Al", 0.0549, 0.1328, 0.5147], ["O", 0.3163, 0.5791, 0.787], ["O", 0.0246, 0.3849, 0.6239], ["O", 0.6573, 0.663, 0.6412], ["O", 0.623, 0.4605, 0.6417], ["O", 0.5193, 0.5144, 0.7488], ["Al", 0.2319, 0.9973, 0.9073], ["O", 0.63, 0.7671, 0.581], ["O", 0.0746, 0.9847, 0.5267], ["B", 0.1459, 0.6848, 0.4961], ["O", 0.4105, 0.8503, 0.9844], ["Al", 0.7272, 0.7361, 0.691], ["Al", 0.2672, 0.4931, 0.8916], ["O", 0.8239, 0.7425, 0.8038], ["O", 0.9011, 0.4127, 0.5532], ["O", 0.2114, 0.3634, 0.5012]]}, "definitions": "The barrier for holes is the channel's valence edge less the insulator's, and that for electrons is the insulator's conduction edge less the channel's. By our own rule, the glass's valence edge passes over one filled level for every 20 anions, which in oxides usually puts it 0.2 to 0.7 eV under the highest, and with nitrogen can put it further. Its conduction edge passes over up to as many empty levels that are spread over fewer than ten atoms.", "run_times": ["r²SCAN and HSE06 on the channel's crystal in our DFT code (8 atoms): 279 s on 16 vCPUs (AMD EPYC).", "melt, quench and vibrations of the glass with PET-MAD, 6 runs (130 atoms): 977 to 2,703 s each on 4 vCPUs (AMD EPYC, Intel Xeon).", "r²SCAN relaxation of the glass in our DFT code, 6 runs (130 atoms): 220 to 573 s each on 16 vCPUs (AMD EPYC, Intel Xeon).", "levels of the glass in our DFT code, once with HSE06 and twice with dielectric-dependent PBE0, 6 runs (130 atoms): 246 to 554 s each on 16 vCPUs (AMD EPYC, Intel Xeon).", "melt and quench of the insulator on the channel with PET-MAD, 10 runs (275 atoms): 902 to 1,653 s each on 16 vCPUs (AMD EPYC, Intel Xeon).", "r²SCAN relaxation of the stack in our DFT code, 10 runs (275 atoms): 171 to 714 s each on 16 vCPUs (AMD EPYC, Intel Xeon)."]}